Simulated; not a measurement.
{"formula": "Na6AuF12", "space_group": "P-1", "property": "effective masses", "method": {"name": "r²SCAN without spin–orbit coupling or phonons, as the bare bands' conductivity masses, averaged over each edge's carriers at 300 K", "program": "The DFT code and BoltzTraP2 26.3.1"}, "notes": ["A carrier's mass is the harmonic mean over directions.", "The distance to the next band is the least at one k-point, among the states within 0.1 eV of the edge.", "A density-of-states mass is that of one band with both spins which would hold as many carriers.", "The moments are held in their order, which a real crystal may have lost at 300 K. Another order, even of nearly the same energy, can halve or double a heavy mass.", "Values are capped at 50 mₑ. A heavier mass is only rough, and the interpolation's noise can make it far too light.", "Coordinates of k are in the reciprocal axes of the conventional cell.", "The remaining notes are on the crystal's structure and ground state.", "Where the moments lie on non-metals, the gap in r²SCAN can be far narrower than a hybrid functional's.", "r²SCAN can choose the wrong magnetic order, or give one to a crystal that really has none."], "caution": "Some of these results are doubtful; see the notes after them.", "structure": {"cell": {"a": 6.22, "b": 6.241, "c": 6.983, "alpha": 73.37, "beta": 84.15, "gamma": 89.21}, "sites": [["Na", "2i", 0.1106, 0.3547, 0.3844], ["Na", "2i", 0.3476, 0.6341, 0.8452], ["Na", "2i", 0.4593, 0.7481, 0.3531], ["Au", "1a", 0, 0, 0], ["F", "2i", 0.0282, 0.281, 0.0558], ["F", "2i", 0.0654, 0.8721, 0.2717], ["F", "2i", 0.2325, 0.524, 0.5991], ["F", "2i", 0.2994, 0.0075, 0.9036], ["F", "2i", 0.3559, 0.5506, 0.1662], ["F", "2i", 0.4174, 0.1128, 0.4023]], "relaxed_in": "r²SCAN", "starting_structure": "a calculated one from the Alexandria database"}, "values": {"electron_mass_mₑ": 19, "electron_masses_by_direction_mₑ": {"at 2° from b": 6.9, "at 2° from the normal to the ab plane": "over 50", "along a": "over 50"}, "electron_density_of_states_mass_mₑ": 16, "effective_density_of_conduction_states_at_300_K_per_cm3": 1.5e+21, "conduction_bottom_at": "zone-boundary point k = (0, 0, 0.5)", "distance_to_the_next_conduction_band_of_its_spin_eV": 0.0, "distance_to_the_conduction_bottom_of_the_other_spin_eV": 0.02, "hole_mass_mₑ": "over 50", "hole_masses_by_direction_mₑ": {"at 8° from [10−1]": 38, "at 15° from [1−11]": "over 50", "at 17° from b": "over 50"}, "hole_density_of_states_mass_mₑ": 20, "effective_density_of_valence_states_at_300_K_per_cm3": 2.2e+21, "valence_top_at": "zone-boundary point k = (0.5, 0, 0.5)", "distance_to_the_next_valence_band_of_its_spin_eV": 0.07, "distance_to_the_valence_top_of_the_other_spin_eV": 0.04}, "ground_state": {"method": "r²SCAN", "program": "dft", "energy_above_hull_meV_per_atom": 49, "magnetic_order": "ferromagnetic", "kind_of_order_is_decided_in_this_method": false}, "notes_on_the_results": {"notes": ["Electrons, whose edge lies at the zone-boundary point k = (0, 0, 0.5): 6.91 mₑ at 2° from b, 130 at 2° from the normal to the ab plane and 170 along a, with a harmonic mean of 19.0. Their density-of-states mass, that of one band with both spins which would hold as many carriers as all their valleys do, is 15.6 mₑ. At the edge's own wavevector, the next band of its spin lies 0.04 eV higher. Among the states within 0.1 eV of the edge, that vertical distance falls to zero. The other spin's edge lies about 0.02 eV higher.", "Holes, whose edge lies at the zone-boundary point k = (0.5, 0, 0.5): 38.1 mₑ at 8° from [10−1], 250 at 15° from [1−11] and 640 at 17° from b, with a harmonic mean of 94. Their density-of-states mass, that of one band with both spins which would hold as many carriers as all their valleys do, is 19.6 mₑ. At the edge's own wavevector, the next band of its spin lies 0.18 eV lower. Among the states within 0.1 eV of the edge, that vertical distance falls to about 0.07 eV. The other spin's edge lies about 0.04 eV lower.", "The gap of these bands, 1.10 eV, is well under HSE06's, 2.38, so their edges may be other states than the real ones, or have other shapes.", "The remaining notes are on the crystal's structure and ground state.", "The crystal's relaxation moved far from the starting structure.", "The crystal's relaxation began in space group R-3 with 19 atoms in the primitive cell, and didn't keep that symmetry."], "on_the_method": {"known_error": "We have no test on magnets or on bands as narrow as its electrons' and holes', whose masses depend strongly on the functional, and whose real carriers often hop as small polarons."}}, "run_times": {"this_property": ["r²SCAN single point with band energies, 4 runs (19 atoms, 325 k-points, spin-polarised): from 75 s (bands at 122 k-points) to 2.8 min (bands at 320 k-points) on 16 vCPUs (Intel Xeon), summing to 7.3 min.", "BoltzTraP2, band interpolation and Boltzmann transport (19 atoms, 19 bands, 392 irreducible k-points): 7 s on 4 vCPUs (Intel Xeon).", "Together these used 1.9 vCPU-hours."]}}